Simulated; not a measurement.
{"what": "Modifying a surface, as before an etch: added N, on bare Cu(111)", "coverage": "1 N atom in the cell, which is 1.5 per nm², or 1/12 for each (1×1) cell of the unreconstructed face", "series": "The coverage changes, through 1, 3, 4, 6, 9 and 12 in the cell.", "method": "Plane-wave PAW DFT in our DFT code, with a smooth cutoff centred on 570 eV, a shifted 4×4 mesh, a dipole correction, and Gaussian smearing of 0.2 eV, extrapolated to zero. Slabs and gases were relaxed in r²SCAN+rVV10. RPBE and rev-vdW-DF2 are single points on the r²SCAN+rVV10 structures and lattice, and of those only rev-vdW-DF2 has dispersion. The cell keeps the untreated lattice, so a modified layer can be strained. Energies have no zero-point, thermal or spin–orbit terms, and none is a barrier. Each slab's energy had a search for lower electronic states, spin-polarised ones included. Each gas is the lowest of a few shapes, in each functional's own lowest spin, which needn't be the measured ground state.", "starting_surface": "Cu₆₀, over 65.9 Å². The slab was cut from the bulk crystal, with 5 atomic layers. The lowest 2 are held at the bulk's places.", "search": "Basin hopping with short anneals, on the learned potentials PET-MAD-XS and PET-MAD-S (1.6), which have no spin, tried 5,487 structures, with the added atoms on the surface, in its bonds and beneath it. The lowest structures with other added elements were also tried here, first on a learned potential. The surface's own atoms could move, but none was added or lost. A structure didn't count if a molecule had come off, if two like added atoms had bonded, if one lay among the held atoms, or if it stood over 6 Å above the starting top. DFT calculated 7 of them and relaxed 3, with PET-MAD-S choosing the optimiser's steps. DFT ranked them without spin, apart from the few that had a search for lower states. The lowest in this cell needn't be the real surface's form, nor one that it can reach.", "known_errors": "This kind's check against measurements passed for structures, and missed for energies and levels. In r²SCAN+rVV10, 25 bond lengths of adatoms on metals, Si and Ge were off by a mean 1.3% (0.03 Å), and the commonest site was right in all 30 layers, though for I on Ni(100) the lowest structure was a rebuilt one, and not the measured overlayer. It overbound H, O, Cl and I on metals by a mean 12% of the bond to the free atom (0.41 eV in 14 cases, against a mark of 8%), and by 28% in the four with a halogen. On those 14, rev-vdW-DF2 erred by 12% and RPBE by 5%. They take the lowest calculated coverage, which can be below the measured one. In r²SCAN+rVV10, eight changes of a work function, ionisation energy or electron affinity were off by a mean 38% (0.51 eV, against a mark of 25%), and 11 of 12 measured signs were right. The largest error was 87% (2.6 eV), for O on diamond, where the search found a rebuilt layer that the real surface needn't have. Against nine measured enthalpies of reactions among main-group gases, the bare electronic energies were off by a mean 2% (0.16 eV) in r²SCAN+rVV10, 8% in RPBE, 5% in rev-vdW-DF2 and 2% in HSE06. Against four of tungsten's fluorides, which also lack spin–orbit coupling, r²SCAN+rVV10 overbound by a mean 7% (0.9 eV). Removal energies haven't been checked against measurements, and aren't etch rates. They can jump by several eV between coverages, with how well the hole heals. Of about 1,600 whose remaining atoms another calculation also reached, a fifth were over 10% lower with the rest in its lowest known form. RPBE's removal energies can be far below the others'. In one test each on Si, TiN and HfO₂, relaxing the slabs in RPBE at its own volume raised them by 1, 5 and 19% (up to 0.65 eV), which closed under a fifth of that difference. A second search, twice as hard and from another seed, ended over 0.05 eV a cell above or below the first in 3 of 78 plain overlayers, and in 33 of 76 rebuilt layers. Those 33 differed by a median 3% of the mean reaction energy (0.04 eV), and four by over 10%. On the same structures and one k-point, VASP differed from our DFT code by a mean 0.7% in both 173 reaction energies (0.01 eV) and 100 removal energies (0.03 eV).", "lowest_structure_in_r²SCAN+rVV10": "The added atoms lie on the surface, and break none of its back bonds.", "reaction_energies_eV (negative is downhill)": [{"reaction": "1/2 N₂(g) → N(surface)", "mean_from_the_starting_surface": {"r²SCAN+rVV10": 1.22, "RPBE": 1.88, "rev-vdW-DF2": 1.41}, "methods_on_its_sign": "they agree"}, {"reaction": "N(g) → N(surface)", "mean_from_the_starting_surface": {"r²SCAN+rVV10": -3.58, "RPBE": -3.18, "rev-vdW-DF2": -3.74}, "methods_on_its_sign": "they agree"}, {"reaction": "NH₃(g) → N(surface) + 3/2 H₂(g)", "mean_from_the_starting_surface": {"r²SCAN+rVV10": 2.21, "RPBE": 2.68, "rev-vdW-DF2": 2.26}, "methods_on_its_sign": "they agree"}], "taking_off_an_atom": {"about": "The energy to take one atom of the surface into the gas, alone or with ligands from within 5 Å. PET-MAD-S ranked up to 12 unlike atoms that have enough within that reach, mostly with only their own and the nearest others, and DFT relaxed what the easiest of those left behind. That had no further search, so each value is an upper bound on its reaction's energy in this cell. A lone atom was taken from a modified site. Bonds and moves are net changes, since a like atom can drop into the hole. Only these products were tried.", "from_this_surface": [{"leaves_as": "Cu(g)", "its_unpaired_electrons_in_r²SCAN+rVV10": 1, "energy_eV": {"r²SCAN+rVV10": 4.91, "RPBE": 3.71, "rev-vdW-DF2": 4.27}, "methods_on_the_sign": "they agree", "bonds_cut": {"Cu–Cu": 9, "Cu–N": 1}, "net_bonds_gained_by_the_rest": {"Cu–N": 2}, "atoms_tried": 1, "largest_move_of_the_rest_Å": 1.58}], "from_the_starting_surface": [{"leaves_as": "Cu(g)", "its_unpaired_electrons_in_r²SCAN+rVV10": 1, "energy_eV": {"r²SCAN+rVV10": 5.08, "RPBE": 3.77, "rev-vdW-DF2": 4.41}, "methods_on_the_sign": "they agree", "bonds_cut": {"Cu–Cu": 9}, "atoms_tried": 1, "largest_move_of_the_rest_Å": 0.04}]}, "the_modified_layer": {"about": "All in r²SCAN+rVV10, as means over each group. For the surface's own atoms, two numbers are the values before and after the modification. Bonds are judged by distance. A back bond joins two of the starting surface's atoms, other than H and terminal groups, and counts as broken once it's 25% longer or another atom has gone into it. ICOHP (more negative for a stronger covalent bond, and not a bond energy) and the bond order ICOBI come from our DFT code's own, still provisional projection, and compare only between bonds of the same elements. Bader's charges are left out where their basins are in doubt. Löwdin's depend on the projection, and show only trends.", "added_atoms": [{"atoms": "1 N, bonded to 3 Cu, in an fcc hollow", "height_over_those_Å": 0.96, "Bader_charge_e": -0.97, "Löwdin_charge_e": -1.11, "N–Cu": {"length_Å": 1.817, "ICOHP_eV": -3.48, "ICOBI": 0.46}}], "lowest_and_highest_added_atom_over_the_starting_top_Å": [1.04, 1.04], "mean_distance_to_the_nearest_like_added_atom_Å": {"N": 8.72}, "the_surface's_atoms": [{"atoms": "3 Cu, bonded to 1 N of the added atoms", "rise_Å": 0.08, "Bader_charge_e": [-0.03, 0.24], "change_of_Löwdin_charge_e": 0.31, "back_bonds_an_atom": {"before": 9.0, "kept": 9.0}, "kept_back_bonds": {"to": "Cu", "length_Å": [2.513, 2.559], "ICOHP_eV": [-0.86, -0.71], "ICOBI": [0.123, 0.101]}}], "broken_back_bonds_in_the_cell": 0}, "levels_eV": {"work_function_before_and_after": {"r²SCAN+rVV10": [4.95, 5.22], "RPBE": [4.66, 4.93], "rev-vdW-DF2": [5.06, 5.34]}, "its_change": {"r²SCAN+rVV10": 0.28, "RPBE": 0.27, "rev-vdW-DF2": 0.28}}, "other_structures": {"others_that_r²SCAN+rVV10_relaxed_to_within_0.01_to_0.2_eV_a_cell": 2, "some_with_other_sites_or_bonds (which needn't be the next lowest)": [{"r²SCAN+rVV10_energy_above_this_one_eV_a_cell": 0.09, "added_atoms": "1 N bonded to 3 Cu, in an hcp hollow. Broken bonds of the surface's own: 0."}, {"r²SCAN+rVV10_energy_above_this_one_eV_a_cell": 0.13, "added_atoms": "1 N bonded to 3 Cu. Broken bonds of the surface's own: 12. New ones: 12."}]}, "structure": {"about": "Relaxed in r²SCAN+rVV10, in Cartesian Å, and without its 36 deepest atoms.", "cell": [[8.721, 0.0, 0.0], [-4.36, 7.553, 0.0], [0.0, 0.0, 28.0]], "added": ["N 4.35 2.50 11.24"], "others": ["Cu 3.58 1.17 10.28", "Cu 3.59 3.84 10.28", "Cu 5.90 2.51 10.28", "Cu 1.43 2.51 10.18", "Cu -2.90 5.05 10.18", "Cu 1.46 7.53 10.18", "Cu -2.93 7.52 10.17", "Cu -0.74 6.26 10.17", "Cu 1.43 5.05 10.17", "Cu -0.70 1.25 10.17", "Cu 3.62 6.31 10.17", "Cu -0.70 3.77 10.17", "Cu 5.08 1.26 8.17", "Cu 2.91 2.51 8.17", "Cu 5.08 3.76 8.17", "Cu 2.90 5.02 8.16", "Cu -1.46 7.54 8.16", "Cu 7.26 2.51 8.16", "Cu 5.08 6.28 8.14", "Cu -1.46 5.02 8.14", "Cu 0.73 1.25 8.14", "Cu 0.72 6.29 8.14", "Cu 0.73 3.77 8.14", "Cu 2.90 7.55 8.14"]}, "run_times": ["r²SCAN+rVV10 relaxation of the starting surface in our DFT code, with other functionals' single points (60 atoms): 831 s on 16 vCPUs (AMD EPYC).", "r²SCAN+rVV10 relaxations of a gas in our DFT code, with other functionals' single points, 5 runs (1 to 4 atoms): 29 to 352 s each on 8 vCPUs (AMD EPYC, Intel Xeon).", "relaxations with the treatment undone, on the learned potential PET-MAD-S (1.6): 27 s on 32 vCPUs (Intel Xeon).", "r²SCAN+rVV10 relaxations of the surfaces that products leave behind, in our DFT code, with other functionals' single points, 2 runs (59 to 60 atoms): 465 to 1,424 s each on 32 vCPUs (AMD EPYC, Intel Xeon).", "basin hopping on the learned potentials PET-MAD-XS and PET-MAD-S (1.6), 2 runs (61 atoms): 545 to 569 s each on 16 vCPUs (AMD EPYC, Intel Xeon).", "r²SCAN+rVV10 relaxations of a coverage's candidates in our DFT code, with other functionals' single points (61 atoms): 1,500 s on 32 vCPUs (AMD EPYC).", "relaxations with a learned potential, and not DFT (61 atoms): 1 s on one shared H100."]}